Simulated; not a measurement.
{"formula": "Cs2ZnOs(CN)6", "space_group": "Fm-3m", "property": "electric field gradients and quadrupole couplings", "method": {"name": "r²SCAN", "program": "dft", "known_error": "In our tests on 74 crystals, 83 quadrupole couplings of various elements lay typically 10% from the measured ones, and within 25% four times in five, though small ones can be far off."}, "notes": ["The gradients are for atoms at rest. Vzz is the tensor's principal value of largest size. A coupling is the size of eQVzz/h, for the isotope's tabulated quadrupole moment Q (Stone, IAEA, INDC(NDS)-0833, 2021).", "Spin–orbit coupling is left out, which can move the gradients at and beside Os. In our tests it moved some heavy elements' by next to nothing, and Bi's in Bi₂Se₃ by over half.", "The remaining notes are on the crystal's structure and ground state.", "The gap in r²SCAN is typically 20 to 30% too narrow, by our tests.", "With spin–orbit coupling a gap in r²SCAN is usually too narrow, so it needn't be nearer the real one than the gap without."], "values": {"sites": {"Cs": {"Vzz_1e21_V_per_m2": 0.0}, "Zn": {"Vzz_1e21_V_per_m2": 0.0}, "Os": {"Vzz_1e21_V_per_m2": 0.0}, "C": {"Vzz_1e21_V_per_m2": -5.9, "asymmetry": 0.0}, "N": {"Vzz_1e21_V_per_m2": -5.67, "asymmetry": 0.0, "Vzz_axis": "along ⟨100⟩ (towards a neighbouring C)", "isotope": "14N", "quadrupole_coupling_size_MHz": 2.8, "highest_NQR_line_MHz": 2.1}}}, "structure": {"cell": {"a": 10.614}, "sites": [["Cs", "8c", 0.25, 0.25, 0.25], ["Zn", "4a", 0, 0, 0], ["Os", "4b", 0.5, 0.5, 0.5], ["C", "24e", 0.31, 0, 0], ["N", "24e", 0.2, 0, 0]], "relaxed_in": "r²SCAN", "starting_structure": "a calculated one from the Materials Cloud three-dimensional crystals database, as copied in the data set Massive Atomic Diversity"}, "ground_state": {"method": "r²SCAN", "program": "dft", "energy_above_hull_meV_per_atom": 0, "magnetic_order": "none"}, "notes_on_the_results": {"notes": ["Among the atoms of N, Vzz lies along 3 different directions.", "By Löwdin's projections, N's p orbital along the axis of Vzz holds 1.49 electrons, and the two across it 1.23 each on average. These counts move charge from anions to cations, so they compare only between sites with like neighbours, and to about 0.03 electron. In our tests such counts followed large changes of a gradient, but not always those of about 10%."]}, "run_times": {"this_property": ["r²SCAN single point with electric field gradients (16 atoms, 5×5×5 k-mesh): 7 s on 4 vCPUs (AMD EPYC).", "r²SCAN single point (16 atoms, 5×5×5 k-mesh): 9 s on 4 vCPUs (AMD EPYC).", "Together these used 64 vCPU-seconds."]}}